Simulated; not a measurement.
{"formula": "GaRh2Se4", "space_group": "Fd-3m", "property": "optical response and colour of a metal", "method": {"name": "r²SCAN", "program": "dft", "known_error": "In our tests on 21 metals, its reflectance near 633 nm missed the measured one by 4 percentage points in the median, but by 19 to 28 in copper, TiN and AuAl₂, and in an earlier test by 38 in VN."}, "notes": ["The spectrum is that of independent particles, without local fields or spin–orbit coupling. The free electrons' damping isn't calculated, but taken as 0.1 eV. The transitions between bands are smeared by 0.1 eV, and their lifetimes, which would smooth peaks and dips, are left out.", "A reflectance is a flat surface's at normal incidence, and the colour is that of its mirror reflection in daylight. They and ε are means over polarisations. The film is free-standing and has that mean ε, and the sunlight is AM1.5G. The sphere is far smaller than the wavelength, and a value for a range is a mean over photon energy. The dip is the lowest clear local minimum from 390 to 750 nm, and its place is only rough.", "The lowest plasmon is taken as the first energy at which ε₁ rises through zero with an ε₂ under 2, or under 5 if that zero is sharp. The strongest peak of energy loss can lie far higher. Over 8 eV ε₁ often grazes zero, so the plasmon can be many eV wide, and another zero could have counted. Its energy hasn't been tested against measurement."], "structure": {"origin_choice": 2, "cell": {"a": 10.596}, "sites": [["Ga", "8a", 0.125, 0.125, 0.125], ["Rh", "16d", 0.5, 0.5, 0.5], ["Se", "32e", 0.2645, 0.2645, 0.2645]], "relaxed_in": "r²SCAN", "starting_structure": "a calculated one from the Alexandria database"}, "values": {"unscreened_plasma_energy_of_free_electrons_eV": 1.62, "lowest_plasmon_eV": 19.57, "interband_onset_eV": null, "reflectance_percent": {"450 nm": 45, "550 nm": 42, "633 nm": 39, "650 nm": 40}, "permittivity_at_633_nm": {"ε1": 8.8, "ε2": 12}, "dip_in_reflectance": {"wavelength_nm": 610, "reflectance_percent": 38}, "interband_ε2": {"0.5 eV": 16, "0.75 eV": 13, "1 eV": 13, "1.25 eV": 12, "1.5 eV": 14, "2 eV": 11, "3 eV": 14, "5 eV": 7.3}, "colour_CIELAB": {"L*": 70, "a*": -1, "b*": -5, "C*": 5}, "sunlight_absorbed_by_an_opaque_piece_percent": 58, "daylight_through_a_10_nm_film_percent": 31, "absorption_of_a_small_sphere_in_water_um2_per_um3": {"400 to 700 nm": 12, "700 to 1350 nm": 4.8}, "mean_interband_ε2_from_800_to_2500_nm": 13}, "ground_state": {"method": "r²SCAN", "program": "dft", "energy_above_hull_meV_per_atom": 48, "magnetic_order": "none"}, "notes_on_the_results": {"notes": ["The mean ε₁ first rises through zero at 0.30 eV, but with an ε₂ of 35 that is too damped to count as a plasmon. The lowest zero that is sharp, or has little loss, is the plasmon at 19.57 eV.", "Up to 8 eV, the mean ε₂ of the transitions between bands has local peaks of 16 at 2.6 eV, 13 at 4.5 eV and 5.3 at 7.3 eV. It is already over 1 at 0.3 eV, the lowest energy that is looked at, so no onset is given. A clear window, in which it stays under 1 just above the plasmon, is looked for only where the plasmon lies under 5 eV.", "The absorption of a small sphere of it in water has no strong, clear peak between 0.5 and 5 eV, but rises to 63 μm² per μm³ by 5 eV. The sphere's plasmon needs ε₁ near −3.5 and a small ε₂."]}, "run_times": {"this_property": ["r²SCAN single point with independent-particle optics (14 atoms, 6×6×6 k-mesh, 217 bands, k·p interpolation between the k-points): 68 s on 4 vCPUs (Intel Xeon)."]}}